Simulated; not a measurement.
{"formula": "Y4RuTe3", "space_group": "Cmmm", "property": "Mössbauer parameters", "of": {"nucleus": "99Ru"}, "method": {"name": "r²SCAN+rVV10", "program": "dft", "known_error": "In our tests its isomer shifts missed 11 measured ones by 0.06 mm/s on average, of a range of 1.9."}, "notes": ["The parameters are for atoms at rest. Velocities are for the γ ray of 89.4 keV. The coupling is eQVzz, for the excited level's tabulated quadrupole moment Q of +231 mb (Stone, IAEA, INDC(NDS)-0833, 2021).", "The isomer shift is against Ru metal, from the density at the nucleus by a straight line that is fitted to the measured shifts of 11 sites. Four of those are complex ions, which we calculated in salts of our own choice. We haven't compared this nucleus's calculated couplings with measured ones.", "Spin–orbit coupling is left out, which can move the gradients at and beside Te. In our tests it moved some heavy elements' by next to nothing, and Bi's in Bi₂Se₃ by over half."], "structure": {"cell": {"a": 8.881, "b": 12.221, "c": 4.159}, "sites": [["Y", "4g", 0.2768, 0, 0], ["Y", "4j", 0, 0.2864, 0.5], ["Ru", "2c", 0.5, 0, 0.5], ["Te", "2d", 0, 0, 0.5], ["Te", "4e", 0.25, 0.25, 0]], "relaxed_in": "r²SCAN+rVV10", "starting_structure": "a calculated one from the Alexandria database"}, "values": {"sites": {"Ru": {"isomer_shift_mm_per_s": 0.39, "quadrupole_coupling_mm_per_s": 1.52, "Vzz_1e21_V_per_m2": 19.6, "asymmetry": 0.29, "Vzz_axis": "along b (towards a neighbouring Y)"}}}, "ground_state": {"method": "r²SCAN+rVV10", "program": "dft", "energy_above_hull_meV_per_atom": 75, "magnetic_order": "none"}, "notes_on_the_results": {"notes": ["By Löwdin's projections, Ru's d orbitals hold 7.66 electrons, and dxy + dx²−y² − (dxz + dyz)/2 − dz² is +0.12, with z along the axis of Vzz. These counts move charge from anions to cations, so they compare only between sites with like neighbours, and to about 0.03 electron. A positive imbalance makes Vzz more positive, but uneven p orbitals, which aren't counted, often outweigh it."]}, "run_times": {"this_property": ["r²SCAN+rVV10 single point with electric field gradients, 2 runs (8 atoms): 16 s (784 k-points) and 29 s (1,920 k-points) on 16 vCPUs (AMD EPYC).", "r²SCAN+rVV10 single point (8 atoms, 384 k-points): 44 s on 4 vCPUs (AMD EPYC).", "Together these used 15 vCPU-minutes."]}}